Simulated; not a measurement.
{"formula": "Cu3POSe3", "space_group": "Cm", "property": "point defect", "of": {"defect": "interstitial H"}, "method": {"name": "HSE06 supercell at one k-point, with the atoms held where r²SCAN left them after a search in PBEsol, and corrected for its size", "program": "VASP 6.6.1, with our DFT code for the band gap and the permittivities, our DFT code for the step to the valence-band top, and pydefect 0.10.1 for the correction", "known_error": "Hydrogen's levels were 0.09 eV from measured ones on average in eight semiconductors. Any check of this hybrid's levels against measurement, here or in the notes, used r²SCAN's step from the supercell's highest filled level to the valence-band top. None was repeated with the hybrid's own step, which is used here. That step is calculated in our DFT code, and is taken to be the same in VASP."}, "notes": ["Charges from +1 to −1 were calculated, in a supercell of 48 atoms whose images lie 9.9 Å apart. There, at one mean-value k-point, away from Γ, VASP relaxed twelve defect structures with PBEsol, and then, with r²SCAN, the best at each charge that the defect held. A relaxation stops, often at its first step in the second functional, once it is predicted to gain under 4 meV more in the first or 8 meV in the second, and that gain is counted. One that runs out of steps may have up to 50 meV left. The size correction (after Kumagai and Oba) uses a static permittivity of 9.6 to 15.2 by axis.", "Only its likeliest places were calculated, so a lower one may have been missed. Only the nearest neighbours are listed, so longer bonds may be left out.", "The remaining notes are on the crystal's structure and ground state.", "r²SCAN binds monovalent Cu in oxides too weakly against divalent Cu and the metal, by about 0.1 eV for each Cu atom in our test against measurement. So it makes Cu₂O unstable against CuO and Cu, though the real one is stable.", "r²SCAN puts Cu's and Ag's filled d levels too high, so such a compound's gap is typically 0.6 to 1.1 eV too narrow, and can close."], "values": {"host_band_gap_eV": 1.27, "stable_charges": [1, -1], "transition_levels": [{"charges": "+1/-1", "above_valence_band_eV": 0.73, "below_conduction_band_eV": 0.54}]}, "structure": {"cell": {"a": 8.215, "b": 7.454, "c": 6.353, "beta": 129.07}, "sites": [["Cu", "2a", 0, 0, 0], ["Cu", "4b", 0.1694, 0.282, 0.5932], ["P", "2a", 0.6441, 0, 0.1264], ["O", "2a", 0.5835, 0, 0.31], ["Se", "2a", 0.9981, 0, 0.364], ["Se", "4b", 0.0346, 0.264, 0.8372]], "relaxed_in": "r²SCAN", "starting_structure": "a calculated one from the Open Quantum Materials Database"}, "ground_state": {"method": "r²SCAN", "program": "our DFT code", "energy_above_hull_meV_per_atom": 122, "magnetic_order": "none"}, "notes_on_the_results": {"notes": ["VASP then ran HSE06 on three of the defect's structures and on the perfect cell, with the atoms held. Those are the states that were stable in r²SCAN or might become so, and the hybrid hasn't tested any other charge. The valence-band top is the perfect cell's highest level, moved by HSE06's own step from its k-point to the true top, and the gap of 1.3 eV is HSE06's by our DFT code. The step from the perfect cell's highest filled level to the valence-band top is 0.46 eV, by two HSE06 runs in our DFT code on r²SCAN's structures: the perfect supercell at its one k-point, and the crystal's own cell on a k-mesh. Having only one k-point shifts that level, usually downwards through the exact exchange, and counting the step from it cancels that error.", "As the Fermi level rises through the gap, the defect's charge goes from +1 to −1. (+1/−1) lies 0.73 eV above the valence-band top and 0.54 eV below the conduction-band bottom. It takes more than one electron at once (negative U), and there the charge 0 lies 0.52 eV higher by a hydrogen-like estimate.", "Counting from the valence-band top, the study from r²SCAN's energies, in the same gap, has (+1/−1) at 0.59 eV.", "At a charge of +1, it has 1 O at 0.98 Å. At a charge of −1, it has 1 P at 1.44 Å."]}, "run_times": {"this_property": ["Our DFT code, r²SCAN single point (8 atoms, 60 k-points): 7 s on 4 vCPUs (Intel Xeon 6975P-C).", "Our DFT code, HSE06 single point with band energies (8 atoms, 5×5×5 k-mesh, bands at 2 k-points): 2.2 min on 16 vCPUs (AMD EPYC).", "Our DFT code, r²SCAN single point with band energies (8 atoms, 128 k-points, bands at 4 k-points): 18 s on 4 vCPUs (Intel Xeon 6975P-C).", "Our DFT code, r²SCAN DFPT Γ-point phonons, permittivity and Born charges with their ground state (8 atoms, 252 k-points, further k-points of its own for the field's response): 2.5 min on 16 vCPUs (AMD EPYC).", "pydefect, finite-size charge corrections, 14 runs: 2 to 3 s each on 4 vCPUs (AMD EPYC), summing to 37 s.", "Our DFT code, HSE06 single point of the perfect supercell for the step to the valence-band top (48 atoms, 1 k-point): 44 s on 16 vCPUs (Intel Xeon).", "Our DFT code, HSE06 single point with band edges for the step to the valence-band top (8 atoms, 150 k-points): 79 s on 16 vCPUs (Intel Xeon).", "Its runs, timed or not, include those on the perfect crystal, and the semilocal search for the defect's structures."]}}